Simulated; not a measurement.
{"formula": "C13H14BrNO", "space_group": "P2_1", "property": "effective masses", "method": {"name": "r²SCAN+rVV10 without spin–orbit coupling or phonons, as the bare bands' conductivity masses, averaged over each edge's carriers at 300 K", "program": "The DFT code and BoltzTraP2 26.3.1", "known_error": "We have no test on crystals of molecules or on bands as narrow as its electrons', whose masses depend strongly on the functional, and whose real carriers often hop as small polarons."}, "notes": ["A carrier's mass is the harmonic mean over directions.", "The distance to the next band is the least at one k-point, among the states within 0.1 eV of the edge.", "Values are capped at 50 mₑ. A heavier mass is only rough, and the interpolation's noise can make it far too light.", "Coordinates of k are in the reciprocal axes of the conventional cell.", "The remaining notes are on the crystal's structure and ground state.", "In a crystal of molecules, the gap in r²SCAN+rVV10 was typically 35 to 45% narrower than by G₀W₀ in our tests."], "structure": {"cell": {"a": 8.164, "b": 6.92, "c": 10.539, "beta": 102.47}, "sites": [["C", "2a", 0.0285, -0.0007, 0.1876], ["C", "2a", 0.0693, 0.4821, 0.0413], ["C", "2a", 0.0939, 0.9924, 0.942], ["C", "2a", 0.1077, 0.4863, 0.9182], ["C", "2a", 0.1102, 0.5, 0.6157], ["C", "2a", 0.1922, 0.0262, 0.393], ["C", "2a", 0.1932, 0.0102, 0.1697], ["C", "2a", 0.2288, 0.0076, 0.0474], ["C", "2a", 0.2887, 0.4807, 0.9101], ["C", "2a", 0.3123, 0.0308, 0.2988], ["C", "2a", 0.4051, 0.2255, 0.3127], ["C", "2a", 0.4368, 0.869, 0.3355], ["C", "2a", 0.4528, 0.7137, 0.2653], ["H", "2a", 0.0617, 0.5298, 0.513], ["H", "2a", 0.171, 0.47, 0.1257], ["H", "2a", 0.1682, 0.3572, 0.6259], ["H", "2a", 0.2024, 0.6099, 0.6559], ["H", "2a", 0.3133, 0.3783, 0.838], ["H", "2a", 0.3179, 0.3459, 0.3101], ["H", "2a", 0.3656, 0.4393, 1.0043], ["H", "2a", 0.3565, 0.0175, 0.0342], ["H", "2a", 0.331, 0.6232, 0.8851], ["H", "2a", 0.3737, 0.6916, 0.1697], ["H", "2a", 0.4972, 0.2312, 0.4045], ["H", "2a", 0.4712, 0.2436, 0.2338], ["H", "2a", 0.452, 0.1071, 0.6972], ["H", "2a", 0.5197, 0.8883, 0.4303], ["O", "2a", 0.2331, 0.0377, 0.5113], ["N", "2a", 0.0316, 0.0076, 0.3217], ["Br", "2a", 0.1326, 0.9899, 0.7704]], "relaxed_in": "r²SCAN+rVV10", "starting_structure": "a measured one from the Crystallography Open Database"}, "values": {"electron_mass_mₑ": 5.8, "electron_masses_by_direction_mₑ": {"along c": 2.9, "along b": 8.0, "normal to the bc plane": 22}, "electron_density_of_states_mass_mₑ": 6.1, "effective_density_of_conduction_states_at_300_K_per_cm3": 3.8e+20, "conduction_bottom_at": "zone-boundary point k = (0.5, 0, −0.5)", "distance_to_the_next_conduction_band_eV": 0.0, "hole_mass_mₑ": 2.9, "hole_masses_by_direction_mₑ": {"along c": 1.3, "along b": 3.9, "normal to the bc plane": "over 50"}, "hole_density_of_states_mass_mₑ": 4.7, "effective_density_of_valence_states_at_300_K_per_cm3": 2.6e+20, "valence_top_at": "zone-boundary point k = (0.5, 0, −0.5)", "distance_to_the_next_valence_band_eV": 0.12}, "ground_state": {"method": "r²SCAN+rVV10", "program": "dft", "energy_above_hull_meV_per_atom": 210, "magnetic_order": "none"}, "notes_on_the_results": {"notes": ["Holes, whose edge lies at the zone-boundary point k = (0.5, 0, −0.5): 1.29 mₑ along c, 3.93 along b and 250 normal to the bc plane, with a harmonic mean of 2.90. Their density-of-states mass, with all bands and valleys, is 4.73 mₑ. At the edge's own wavevector, the next band lies 0.26 eV lower. Among the states within 0.1 eV of the edge, that vertical distance falls to about 0.12 eV.", "The remaining notes are on the crystal's structure and ground state.", "Its volume ends 8% smaller than in the measured structure from which it began. The calculation leaves out thermal and zero-point expansion."]}, "run_times": {"this_property": ["r²SCAN+rVV10 single point with band energies, 5 runs (60 atoms, 18 k-points): from 22 s (bands at 32 k-points) to 2.1 min (bands at 320 k-points) on 16 vCPUs (AMD EPYC), summing to 6.6 min.", "BoltzTraP2, band interpolation and Boltzmann transport (60 atoms, 6 bands, 477 irreducible k-points): 5 s on 4 vCPUs (AMD EPYC).", "Together these used 1.8 vCPU-hours."]}}